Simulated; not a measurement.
{"formula": "Mg3NiIn", "space_group": "C2/m", "property": "plasma frequency and Fermi velocity", "method": {"name": "r²SCAN", "program": "The DFT code and BoltzTraP2 26.3.1", "known_error": "In our tests on 28 metals, its plasma frequencies missed the measured ones by 13% in the median and were mostly too high, most of all in the magnets Fe and FeSn, at 1.7 and 2.6 times the measured."}, "notes": ["BoltzTraP2 interpolated the bands from 2001 irreducible k-points. The sums over the Fermi surface are at 300 K, without spin–orbit coupling. The plasma frequency is Drude's, unscreened. All electrons are taken to have one mean free path λ, which isn't calculated. Correlations that make electrons heavier are left out."], "structure": {"cell": {"a": 10.258, "b": 7.816, "c": 6.95, "beta": 130.64}, "sites": [["Mg", "4i", 0.0488, 0, 0.2536], ["Mg", "8j", 0.2214, 0.3123, 0.1682], ["Ni", "4i", 0.2613, 0, 0.1338], ["In", "4i", 0.4188, 0, 0.6163]], "relaxed_in": "r²SCAN", "starting_structure": "a calculated one from the Alexandria database"}, "values": {"plasma_frequency_eV": 4.84, "rms_fermi_velocity_1e5_m_per_s": 7.58, "resistivity_times_mean_free_path_1e-16_ohm_m2": 16.7, "lowest_plasma_frequency_eV": 4.32, "highest_plasma_frequency_eV": 5.4, "resistivity_times_mean_free_path_along_best_axis_1e-16_ohm_m2": 13.9, "resistivity_times_mean_free_path_along_worst_axis_1e-16_ohm_m2": 20.4}, "ground_state": {"method": "r²SCAN", "program": "dft", "energy_above_hull_meV_per_atom": 97, "magnetic_order": "none"}, "notes_on_the_results": {"notes": ["The plasma frequency is 5.40 eV at 10° from c, 4.73 at 10° from the normal to the bc plane and 4.32 along b, with a root mean square of 4.84. On their own k-mesh, these sums have 0.33 states per eV and atom at the Fermi level.", "The resistivity times λ is 13.9 × 10⁻¹⁶ Ω m² at 8° from c, 17.1 at 8° from the normal to the bc plane and 20.4 along b, with a harmonic mean of 16.7."]}, "run_times": {"this_property": ["r²SCAN single point with band energies, 8 runs (10 atoms, 6×6×6 k-mesh): from 11 s (bands at 100 k-points) to 39 s (bands at 1,000 k-points) on 16 vCPUs, summing to 3.0 min.", "BoltzTraP2, band interpolation and Boltzmann transport, 4 runs (10 atoms, 6 bands): from 7 s (100 irreducible k-points) to 29 s (2,001 irreducible k-points) on 4 vCPUs (AMD EPYC), summing to 58 s.", "Together these used 53 vCPU-minutes."]}}